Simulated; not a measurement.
{"formula": "Cd4ZnS5", "space_group": "R3m", "property": "point defect", "of": {"defect": "Cd on Zn's site"}, "method": {"name": "DD-RSH-CAM supercell at one k-point, with the atoms held where r²SCAN left them after a search in PBEsol, and corrected for its size", "program": "VASP 6.6.1, with our DFT code for the band gap and the permittivities, and pydefect 0.10.1 for the correction", "known_error": "This sort of defect wasn't checked systematically, but donors' levels deeper than 0.1 eV were 0.4 eV from measured ones on average, and anion vacancies' 0.2 eV."}, "notes": ["Charges from +2 to −2 were calculated, in a supercell of 70 atoms whose images lie 10.8 Å apart. There, at one mean-value k-point, away from Γ, VASP relaxed 17 defect structures with PBEsol, and then, with r²SCAN, the best at each charge that the defect held. A relaxation stops, often at its first step in the second functional, once it is predicted to gain under 4 meV more in the first or 8 meV in the second, and that gain is counted. One that runs out of steps may have up to 50 meV left. The size correction (after Kumagai and Oba) uses a static permittivity of 8.9 to 9.4 by axis.", "An electron that might trap itself beside it wasn't sought. This Cd has no valence electron left to give once the defect's charge is 0, so at +2 the further holes are on the host's atoms. Only the nearest neighbours are listed, so longer bonds may be left out.", "The remaining notes are on the crystal's structure and ground state.", "The gap in r²SCAN is typically 20 to 30% too narrow, by our tests."], "caution": "Some of these results are doubtful; see the notes after them.", "structure": {"cell": {"a": 4.078, "c": 50.371}, "sites": [["Cd", "3a", 0, 0, 0], ["Cd", "3a", 0, 0, 0.1963], ["Cd", "3a", 0, 0, 0.4019], ["Cd", "3a", 0, 0, 0.5981], ["Zn", "3a", 0, 0, 0.7988], ["S", "3a", 0, 0, 0.0503], ["S", "3a", 0, 0, 0.2465], ["S", "3a", 0, 0, 0.4524], ["S", "3a", 0, 0, 0.6484], ["S", "3a", 0, 0, 0.8449]], "relaxed_in": "r²SCAN", "starting_structure": "a calculated one from the Alexandria database"}, "values": {"host_band_gap_eV": 2.77, "stable_charges": [2, 0], "further_charges_may_be_stable": true, "transition_levels": [{"charges": "+2/0", "above_valence_band_eV": 0.2, "below_conduction_band_eV": 2.58}]}, "ground_state": {"method": "r²SCAN", "program": "our DFT code", "energy_above_hull_meV_per_atom": 24, "magnetic_order": "none"}, "notes_on_the_results": {"notes": ["VASP then ran DD-RSH-CAM on two of the defect's structures and on the perfect cell, with the atoms held. Those are the states that were stable in r²SCAN or might become so, and the hybrid hasn't tested any other charge. The valence-band top is the perfect cell's highest level, moved by r²SCAN's step from its k-point to the true top, and the gap of 2.8 eV is DD-RSH-CAM's by our DFT code. DD-RSH-CAM's share of exact exchange falls from 100% at short range to 18% at long range, which is the inverse of the crystal's electronic permittivity, and is half way between at 0.4 Å.", "As the Fermi level rises through the gap, the defect's charge goes from +2 to 0. (+2/0) lies 0.20 eV above the valence-band top and 2.58 eV below the conduction-band bottom. It takes more than one electron at once, and there the charge +1 lies at most 0.20 eV higher (which is what a free hole adds to the charge of 0), so the size of any negative U isn't known. No negative state was found to be stable in the gap.", "Counting from the valence-band top, the study from r²SCAN's energies, in HSE06's gap of 2.2 eV, has no level in the gap.", "At a charge of 0, it has 4 S at 2.51 to 2.60 Å, where Zn had 4 S at 2.33 to 2.44 Å. At a charge of +2, it has 3 S at 2.46 to 2.54 Å, where Zn had 4 S at 2.33 to 2.44 Å (of which 1 S is now 3.17 Å away), and lies 0.8 Å off the site, and one S atom has moved 1.3 Å off its site, and two S have formed a bond of 2.13 Å.", "At a charge of +2, DD-RSH-CAM leaves a force of 0.7 eV/Å, net of any in the perfect cell, on an atom, so that state might gain up to some tenths of an eV by relaxing.", "That near the valence-band top, and at so high a charge, (+2/0) may not lie in the gap at all, given the error of the correction for the cell's size."]}, "run_times": {"this_property": ["Our DFT code, r²SCAN DFPT permittivity and Born charges with their ground state (10 atoms, 100 k-points, further k-points of its own for the field's response): 34 s on 16 vCPUs (AMD EPYC).", "Our DFT code, RPA@r²SCAN dielectric matrix at one q-point with its ground state (10 atoms, 4 k-points, 1,009 empty bands, 150 eV screening cutoff): 35 s on 16 vCPUs (Intel Xeon).", "Our DFT code, DD-RSH-CAM single point (10 atoms, 49 k-points): 52 s on 16 vCPUs (AMD EPYC).", "Our DFT code, r²SCAN single point (10 atoms, 49 k-points): 5 s on 4 vCPUs (AMD EPYC 9R45).", "Our DFT code, HSE06 single point (10 atoms, 49 k-points): 45 s on 16 vCPUs (AMD EPYC).", "Our DFT code, r²SCAN single point with band energies (10 atoms, 100 k-points, bands at 4 k-points): 14 s on 4 vCPUs (Intel Xeon 6975P-C).", "Our DFT code, r²SCAN DFPT Γ-point phonons, permittivity and Born charges with their ground state (10 atoms, 100 k-points, further k-points of its own for the field's response): 55 s on 16 vCPUs (AMD EPYC).", "pydefect, finite-size charge corrections, 16 runs: 2 to 3 s each on 4 vCPUs, summing to 35 s.", "Its runs, timed or not, include those on the perfect crystal, and the semilocal search for the defect's structures."]}}